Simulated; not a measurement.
{"formula": "LiYb(CN2)2", "space_group": "Pbcn", "property": "phonon spectrum", "method": {"name": "harmonic phonons by finite displacements in r²SCAN", "program": "The DFT code for the forces and phonopy 4.13 for the interpolation, with our own scripts for the force constants and sums", "known_error": "Our tests against measurement had no spectrum whose electrons changed their state."}, "notes": ["Wavevectors q are in the reciprocal axes of the conventional cell.", "The values leave out spin–orbit coupling.", "The remaining notes are on the crystal's structure and ground state.", "r²SCAN binds trivalent Yb too weakly, by about 0.6 eV for each Yb atom beyond its usual error, and divalent YbCl₂ by 0.4, in our tests against measurement. It also puts Yb's filled 4f levels too high, which narrows the gap of a compound of divalent Yb or closes it.", "Beside the open 4f shell of trivalent Ce, Eu or Yb, the gap in r²SCAN usually opens at the 4f levels, and was 4 to 8 times too narrow in our tests on five oxides.", "r²SCAN can choose the wrong magnetic order, or give one to a crystal that really has none."], "caution": "Some of these results are doubtful; see the notes after them.", "values": {"has_imaginary_modes": null, "highest_frequency_cm-1": null, "mean_frequency_cm-1": null, "zero_point_energy_meV_per_atom": null, "vibrational_entropy_J_per_K_mol_atoms": null, "isochoric_heat_capacity_J_per_K_mol_atoms": null}, "structure": {"cell": {"a": 9.807, "b": 6.863, "c": 5.988}, "sites": [["Li", "4c", 0, 0.108, 0.25], ["Yb", "4c", 0, 0.6376, 0.25], ["C", "8d", 0.2478, 0.1142, 0.5792], ["N", "8d", 0.1241, 0.1205, 0.5845], ["N", "8d", 0.1265, 0.3929, 0.0739]], "relaxed_in": "r²SCAN", "starting_structure": "a calculated one from the Materials Project"}, "ground_state": {"method": "r²SCAN", "program": "dft", "energy_above_hull_meV_per_atom": 0, "magnetic_order": "ferromagnetic", "kind_of_order_is_decided_in_this_method": false}, "notes_on_the_results": {"notes": ["The spectrum isn't settled, since shifts of the atoms by about 0.003 Å changed the energy or the moments by more than harmonic forces allow.", "So the following numbers, which the forces give all the same, don't count as values. They may be far off, and show neither that the crystal is stable nor that it would distort. They were found by frozen waves at 8 distinct wavevectors, interpolated by phonopy from a superlattice that is at least 11 Å across. Its magnetic state has less symmetry than its space group, as has any distortion that comes with it, which can split modes, and where it makes two kinds of one named point, the softer is listed. The lowest mode is 9 cm⁻¹ at q = (1/2, 0, 0).", "At Γ the optical modes are at 26, 27, 51, 76, 83, 93, 97, 105, 107, 112, 113, 127, 129, 131, 137, 138, 141, 142, 145, 151, 159, 172, 175, 188, 192, 204, 208, 215, 217, 224, 226, 228, 237, 253, 256, 260, 266, 273, 276, 285, 286, 292, 298, 305, 306, 307, 316, 319, 320, 321, 321, 329, 332, 337, 342, 349, 353, 357, 377, 392, 396, 645, 645, 648, 649, 655, 657, 659, 663, 663, 663, 670, 672, 674, 678, 678, 684, 1327, 1328, 1329, 1329, 1331, 1332, 1333, 1339, 2034, 2039, 2041, 2051, 2057, 2059, 2075 and 2197 cm⁻¹. No mode elsewhere is higher.", "On the zone's boundary, where a wave doubles the cell, the lowest mode at each point is 9 cm⁻¹ at q = (1/2, 0, 0), 34 cm⁻¹ at q = (0, 1/2, 0), 38 cm⁻¹ at q = (0, 0, 1/2), 45 cm⁻¹ at q = (1/2, 1/2, 0), 49 cm⁻¹ at q = (0, 1/2, 1/2), 53 cm⁻¹ at q = (1/2, 1/2, 1/2) and 57 cm⁻¹ at q = (1/2, 0, 1/2). The softest has 69% of its kinetic energy on Yb and 22% on N, and moves the atoms mostly along c.", "With every imaginary mode, which is 0.2% of all, taken as a real one of the same size, the sums over the zone give a mean frequency of 538 cm⁻¹, a zero-point energy of 100.0 meV per atom, and at 298 K an entropy of 20.3 and a heat capacity of 17.0 J/(K·mol of atoms). The lowest gap in the spectrum runs from 414 to 638 cm⁻¹.", "The remaining notes are on the crystal's structure and ground state.", "Learned potentials relaxed some other structures of this formula and put them higher, and DFT didn't calculate them, so one may still be lower.", "The magnetic order is undecided, since the lowest states are too close to rank with confidence.", "The gap depends on the order: in r²SCAN and on the same k-points, another state, with opposed spins and no net moment, has a gap that is 0.09 eV wider.", "A distortion to a lower symmetry shifts atoms by up to 0.07 Å, which is averaged out in the structure that is given."]}, "run_times": {"this_property": ["r²SCAN single point (32 atoms, 128 k-points, spin-polarised): 7.8 min on 16 vCPUs (AMD EPYC).", "r²SCAN single point, 216 runs (spin-polarised): from 8.9 min (32 atoms, 128 k-points) to 2.6 h (64 atoms, 64 k-points) on 32 vCPUs, summing to 164 h.", "r²SCAN single point, with its SCF unconverged, 378 runs (spin-polarised): from 6.4 min (32 atoms, 128 k-points) to 95 min (64 atoms, 64 k-points) on 16 vCPUs, summing to 283 h.", "phonopy, phonon spectrum and thermal properties from given force constants (32 atoms): 3 s on 4 vCPUs (AMD EPYC).", "Together these used 9769 vCPU-hours."]}}